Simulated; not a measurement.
{"formula": "Sc(BF4)3", "space_group": "P6_3/m", "property": "point defect", "of": {"defect": "B vacancy"}, "method": {"name": "r²SCAN supercell at one k-point, searched from several starting structures in PBEsol, corrected for its size, and set against HSE06's band edges", "program": "VASP 6.6.1, with our DFT code for the band edges and the permittivity, and pydefect 0.10.1 for the correction"}, "notes": ["Charges from +3 to −3 were calculated, in a supercell of 96 atoms whose images lie 10.3 Å apart. There, at one mean-value k-point, away from Γ, VASP relaxed 46 defect structures with PBEsol, and then, with r²SCAN, the best at each charge that the defect held. A relaxation stops, often at its first step in the second functional, once it is predicted to gain under 4 meV more in the first or 8 meV in the second, and that gain is counted. One that runs out of steps may have up to 50 meV left. The size correction (after Kumagai and Oba) uses a static permittivity of 6.2 to 7.5 by axis.", "Only the nearest neighbours are listed, so longer bonds may be left out.", "The remaining notes are on the crystal's structure and ground state.", "The gap of a halide in r²SCAN is typically 25 to 35% too narrow, by our tests."], "caution": "Some of these results are doubtful; see the notes after them.", "structure": {"cell": {"a": 8.868, "c": 5.21}, "sites": [["Sc", "2c", "1/3", "2/3", 0.25], ["B", "6h", 0.3902, 0.095, 0.25], ["F", "6h", 0.0274, 0.4731, 0.25], ["F", "6h", 0.2194, 0.0291, 0.25], ["F", "12i", 0.2083, 0.7382, 0.5301]], "relaxed_in": "r²SCAN", "starting_structure": "a calculated one from the Alexandria database"}, "values": {"stable_charges": null, "transition_levels": null, "formation_energy_with_fermi_level_at_valence_band_top_eV": null, "formation_energy_with_fermi_level_in_mid_gap_eV": null}, "ground_state": {"method": "r²SCAN", "program": "our DFT code", "energy_above_hull_meV_per_atom": 3, "magnetic_order": "none"}, "notes_on_the_results": {"notes": ["The band edges are HSE06's, by our DFT code, 7.9 eV apart. Aligned by the mean electrostatic potential, HSE06's valence-band top lies 1.14 eV below r²SCAN's, and its conduction-band bottom 0.69 eV above r²SCAN's, whose gap is 6.02 eV with the supercell's settings. Unless it is said below, a deep level stays put while those edges move, so its depth changes by that edge's shift.", "The defect's levels aren't settled, since at a charge of +3, +1, 0, −1, −2 and −3 a run didn't finish or didn't settle.", "The study goes on without counting those runs of the defect, so none of the numbers below is settled. That leaves no calculated state at a charge of −3, though one there may be stable. It may lie far lower, so any formation energy below may be far too high, and any charge beyond those that were calculated is a guess. As the Fermi level rises through the gap, the defect's charge goes from +1 to 0, then −1, then −2. (+1/0) isn't settled: it comes out 0.88 eV above the valence-band top and 6.98 eV below the conduction-band bottom, but would move towards the trapped hole's level by as much as that one is too deep. The crossing (+1/−1) doesn't depend on that, and lies 2.19 eV above the valence-band top. (0/−1) lies 3.50 eV above the valence-band top and 4.36 eV below the conduction-band bottom: its hole traps itself on a single F (one with 1 Sc neighbour). That comes from the closed shell's own orbital, counted from the band edge, which avoids the self-interaction that spreads such a carrier. This level moves with that edge, so HSE06's shift is no part of its depth. (−1/−2) lies 3.98 eV above the valence-band top and 3.88 eV below the conduction-band bottom.", "At a charge of −2, with one unpaired electron and 82% of the atoms' spin on one F, one F atom nearby moves 1.8 Å, and then has 2 F at 2.07 to 2.30 Å. At a charge of −1, one F atom nearby moves 2.2 Å, into the empty site, and then has 1 F at 1.42 Å, while one other F atom moves 1.2 Å away from the site. At a charge of +1, one F atom nearby moves 2.4 Å, into the empty site, and then has 1 F at 1.42 Å, and 4 atoms have between them formed 2 F–F bonds of 1.42 Å. At a charge of 0 the defect has the trapped hole. 82% of its orbital is on one F, with 13% on another F nearby. The first F's bond to Sc, of 1.80 Å, lengthens by 0.37 Å.", "Formation energy, not settled: 2.76 eV with the Fermi level in mid-gap (2.31 eV at the valence-band top and −5.05 eV at the conduction-band bottom), under the conditions of growth that favour the defect most, with a chemical potential, counted from the element at 0 K, of −8.72 eV for B, in equilibrium with F₂ gas at 1000 K and 1 bar and solid BF₃ from the Materials Project. Under the conditions that favour it least, it costs 8.72 eV more. Where the energy is below zero, the defect would form until it had moved the Fermi level. These energies put the crystal 3 meV per atom above its competing phases of other formulas, which is within the functional's error, so it is taken as level with them, which narrows the chemical potentials' range or fixes them.", "At a charge of −2 the defect can capture a hole from the valence-band top, which frees 3.98 eV. Its luminescence isn't settled, since its levels aren't, so these numbers are only for information. The atoms then rearrange, by 19.2 amu^½ Å in mass-weighted distance, and give 2.94 eV to phonons, so the emission peaks at 1.03 eV. Of that relaxation, 0.53 eV is the correction for the cell's size, mostly for the ions' polarisation beyond it. The motion and its forces are only those within the cell. An atom moves by 1.5 Å or more, so that distance is too long if a like site lies nearer. By the forces that set off that motion, the phonons' mean energy is 35 meV, and so the Huang–Rhys factor is 83. That makes the band 0.76 eV wide at half its height in the cold, and 0.99 eV at 300 K. The two states' parabolas cross 0.09 eV up, which is the classical barrier to capture without light. Any error in HSE06's gap passes into these energies.", "At a charge of +3, +1, 0, −1, −2 and −3 at least one starting structure didn't settle, or rearranged the whole cell, and is left out. At a charge of −1 or above, the vacancy's holes can bond the anions around it in many ways. So further starting structures brought those anions together, or moved one towards the empty site. The most promising new structures, if any, were also relaxed in r²SCAN, and count where it finds them clearly lower. A still lower one isn't ruled out.", "These further numbers aren't settled. A state at a charge of +2 isn't counted, since this method can't put a further, loosely held hole on the same footing as the trapped first one. If it is counted, then by r²SCAN's own states, at +3, +2, +1, 0, −1 and −2, without the trapped one, (+2/+1) lies 0.84 eV above the valence-band top."], "on_the_method": {"known_error": "This sort of defect wasn't checked systematically, but donors' levels deeper than 0.1 eV were 0.4 eV from measured ones on average, and anion vacancies' 0.6 eV; formation energies were 0.5 eV off for Schottky and Frenkel pairs, nearly all in halides, and a like calculation of neutral oxygen vacancies was 0.8 eV off."}}, "run_times": {"this_property": ["Our DFT code, r²SCAN single point (32 atoms, 45 k-points): 18 s on 4 vCPUs (Intel Xeon).", "Our DFT code, HSE06 single point with band energies (32 atoms, 36 k-points, bands at 2 k-points): 2.5 min on 16 vCPUs (Intel Xeon).", "Our DFT code, r²SCAN single point with band energies (32 atoms, 96 k-points, bands at 4 k-points): 8 s on 16 vCPUs (Intel Xeon).", "Our DFT code, r²SCAN DFPT Γ-point phonons, permittivity and Born charges with their ground state (32 atoms, 45 k-points, further k-points of its own for the field's response): 1.8 min on 16 vCPUs (Intel Xeon).", "pydefect, finite-size charge corrections, 45 runs: 2 to 4 s each on 4 vCPUs, summing to 1.8 min.", "Its runs, timed or not, include those on the perfect crystal, and any on an element, but not those behind its hull of competing phases."]}}